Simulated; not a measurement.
{"formula": "Sr3Co(CN)3", "space_group": "P6_3/m", "property": "point defect", "of": {"defect": "P on N's site"}, "method": {"name": "r²SCAN supercell at one k-point, searched from several starting structures in PBEsol, corrected for its size, and set against HSE06's band edges", "program": "VASP 6.6.1, with our DFT code for the band edges and the permittivity, and pydefect 0.10.1 for the correction"}, "notes": ["Charges from +2 to −2 were calculated, in a supercell of 60 atoms whose images lie 10.2 Å apart. There, at one mean-value k-point, away from Γ, VASP relaxed 15 defect structures with PBEsol, and then, with r²SCAN, the best at each charge that the defect held. A relaxation stops, often at its first step in the second functional, once it is predicted to gain under 4 meV more in the first or 8 meV in the second, and that gain is counted. One that runs out of steps may have up to 50 meV left. The size correction (after Kumagai and Oba) uses a static permittivity of 10.2 to 12.8 by axis.", "An electron that might trap itself beside it wasn't sought. Only the nearest neighbours are listed, so longer bonds may be left out.", "The remaining notes are on the crystal's structure and ground state.", "The gap in r²SCAN is typically 20 to 30% too narrow, by our tests."], "caution": "Some of these results are doubtful; see the notes after them.", "values": {"stable_charges": null, "transition_levels": null, "formation_energy_with_fermi_level_at_valence_band_top_eV": null, "formation_energy_with_fermi_level_in_mid_gap_eV": null}, "structure": {"cell": {"a": 8.68, "c": 5.389}, "sites": [["Sr", "6h", 0.372, 0.0655, 0.25], ["Co", "2c", "1/3", "2/3", 0.25], ["C", "6h", 0.1492, 0.6957, 0.25], ["N", "6h", 0.0236, 0.7248, 0.25]], "relaxed_in": "r²SCAN", "starting_structure": "a calculated one from the Materials Project"}, "ground_state": {"method": "r²SCAN", "program": "our DFT code", "energy_above_hull_meV_per_atom": 0, "magnetic_order": "none"}, "notes_on_the_results": {"notes": ["The band edges are HSE06's, by our DFT code, 1.7 eV apart. Aligned by the mean electrostatic potential, HSE06's valence-band top lies 0.17 eV below r²SCAN's, and its conduction-band bottom 0.29 eV above r²SCAN's, whose gap is 1.22 eV with the supercell's settings. Unless it is said below, a deep level stays put while those edges move, so its depth changes by that edge's shift.", "The defect's levels aren't settled, since the search for a trapped hole found only one that has at most a quarter of its orbital on any one atom, and whose depth this method can't give.", "What follows is what came out all the same, and none of it is settled. As the Fermi level rises through the gap, the defect's charge goes from 0 to −1. (0/−1) lies 1.40 eV above the valence-band top and 0.29 eV below the conduction-band bottom.", "At a charge of 0, it has 1 C at 1.69 Å, where N had 1 C at 1.24 Å, and lies 0.7 Å off the site. At a charge of −1, with one unpaired electron and 64% of the atoms' spin on one C, one Co and one P, it has 1 C at 1.74 Å, where N had 1 C at 1.24 Å, and lies 0.9 Å off the site.", "Formation energy, not settled: 2.14 eV with the Fermi level in mid-gap (2.14 eV at the valence-band top and 1.86 eV at the conduction-band bottom), under the conditions of growth that favour the defect most, with chemical potentials, counted from the elements at 0 K, of −1.81 eV for P and −1.49 eV for N, in equilibrium with elemental Co, solid SrCN₂ from the Materials Project, solid Sr₃P₂ from the Materials Project and solid Sr₂C₆P from our own calculations.", "At a charge of −1 the defect can capture a hole from the valence-band top, which frees 1.40 eV. Its luminescence isn't settled, since its levels aren't, so these numbers are only for information. The atoms then move, by 2.5 amu^½ Å in mass-weighted distance, and give 0.56 eV to phonons, so the emission peaks at 0.84 eV. Of that relaxation, 0.16 eV is the correction for the cell's size, mostly for the ions' polarisation beyond it. The motion and its forces are only those within the cell. By the forces that set off that motion, the phonons' mean energy is 65 meV, and so the Huang–Rhys factor is 8.5. That makes the band 0.45 eV wide at half its height in the cold, and 0.49 eV at 300 K. The two states' parabolas cross 0.32 eV up, which is the classical barrier to capture without light. Any error in HSE06's gap passes into these energies.", "These further numbers aren't settled. At a charge of +1 the search for a trapped hole found one that is bound by 0.28 eV, but only 15% of it lies on its leading atom. The distortion that traps the hole costs 0.30 eV, so that its light would peak at 1.11 eV."], "on_the_method": {"known_error": "This sort of defect wasn't checked systematically, but donors' levels deeper than 0.1 eV were 0.4 eV from measured ones on average, and anion vacancies' 0.6 eV; formation energies were 0.5 eV off for Schottky and Frenkel pairs, nearly all in halides, and a like calculation of neutral oxygen vacancies was 0.8 eV off."}}, "run_times": {"this_property": ["Our DFT code, r²SCAN single point (20 atoms, 45 k-points): 8 s on 4 vCPUs (Intel Xeon 6975P-C).", "Our DFT code, HSE06 single point with band energies (20 atoms, 45 k-points, bands at 1 k-point): 74 s on 16 vCPUs (AMD EPYC).", "Our DFT code, r²SCAN single point with band energies (20 atoms, 96 k-points, bands at 4 k-points): 18 s on 4 vCPUs (AMD EPYC).", "Our DFT code, r²SCAN DFPT Γ-point phonons, permittivity and Born charges with their ground state (20 atoms, 45 k-points, further k-points of its own for the field's response): 50 s on 16 vCPUs (AMD EPYC).", "pydefect, finite-size charge corrections, 29 runs: 2 to 7 s each on 4 vCPUs, summing to 95 s.", "Its runs, timed or not, include those on the perfect crystal, and any on an element, but not those behind its hull of competing phases."]}}